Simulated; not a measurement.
{"formula": "Ni(UO2)2(AsO4)2·12H2O", "space_group": "P-1", "property": "Bader charges", "method": {"name": "r²SCAN+U+rVV10 (U = 2.4 eV on Ni), with Bader's analysis of the density", "program": "our DFT code", "known_error": "In our tests on over 100 crystals, our DFT code's and VASP's mean charges of an element differed by 0.01 e in the median, and by about 0.3 e at most, in perchlorates, where our DFT code's match a calculation with all the electrons."}, "notes": ["Sites are numbered by element in the order of the structure's list, and are given only where an element's atoms differ by 0.05 e or more.", "A Bader charge is not an oxidation state: in a salt it's usually smaller, and in an alloy it also counts how the atoms share the space.", "Our own script averages the atoms' charges, and gives any maximum of the density on a bond between two like atoms of a non-metal or metalloid to those atoms.", "The values leave out spin–orbit coupling.", "The remaining notes are on the crystal's structure and ground state.", "In our tests on oxides of divalent Mn or Ni, the gap in r²SCAN with a U was mostly too narrow, by up to 1.8 eV.", "With spin–orbit coupling a gap in r²SCAN+U+rVV10 is usually too narrow, so it needn't be nearer the real one than the gap without.", "r²SCAN+U+rVV10 can choose the wrong magnetic order, or give one to a crystal that really has none."], "caution": "The crystal's structure or ground state is in some doubt; see the notes after the results.", "structure": {"cell": {"a": 7.046, "b": 7.05, "c": 11.045, "alpha": 82.41, "beta": 81.6, "gamma": 89.02}, "sites": [["Ni", "1a", 0, 0, 0], ["U", "2i", 0.2296, 0.7284, 0.5813], ["H", "2i", 0.0705, 0.7422, 0.1822], ["H", "2i", 0.0574, 0.1061, 0.7472], ["H", "2i", 0.1754, 0.4521, 0.2682], ["H", "2i", 0.1886, 0.4449, 0.1278], ["H", "2i", 0.183, 0.7415, 0.8981], ["H", "2i", 0.272, 0.1448, 0.0944], ["H", "2i", 0.2697, 0.2524, 0.9608], ["H", "2i", 0.346, 0.8717, 0.9123], ["H", "2i", 0.3831, 0.3446, 0.7535], ["H", "2i", 0.4433, 0.6198, 0.1769], ["H", "2i", 0.4342, 0.0994, 0.2619], ["H", "2i", 0.4659, 0.9187, 0.1907], ["As", "2i", 0.2563, 0.2451, 0.5025], ["O", "2i", 0.0184, 0.15, 0.827], ["O", "2i", 0.0897, 0.3267, 0.4132], ["O", "2i", 0.1832, 0.6847, 0.7468], ["O", "2i", 0.1852, 0.2075, 0.0384], ["O", "2i", 0.1751, 0.0458, 0.5962], ["O", "2i", 0.2151, 0.5271, 0.1875], ["O", "2i", 0.2226, 0.8191, 0.9568], ["O", "2i", 0.2983, 0.4095, 0.593], ["O", "2i", 0.2701, 0.7676, 0.4164], ["O", "2i", 0.4415, 0.0581, 0.1804], ["O", "2i", 0.4398, 0.303, 0.8278], ["O", "2i", 0.4563, 0.2042, 0.4057]], "relaxed_in": "r²SCAN+U+rVV10 (U = 2.4 eV on Ni)", "starting_structure": "a calculated one from the Materials Project"}, "values": {"mean_charges_e": {"Ni": 1.42, "U": 3.09, "H": 0.64, "As": 2.86, "O": -1.19}, "charges_of_unlike_sites_e": {"O1": -1.26, "O2": -1.23, "O3": -0.95, "O4": -1.26, "O5": -1.22, "O6": -1.23, "O7": -1.24, "O8": -1.23, "O9": -0.93, "O10": -1.26, "O11": -1.25, "O12": -1.23}, "mean_basin_volumes_Å3": {"Ni": 9.0, "U": 14.9, "H": 1.9, "As": 7.9, "O": 17.6}}, "ground_state": {"method": "r²SCAN+U+rVV10", "program": "our DFT code", "energy_above_hull_meV_per_atom": 0, "magnetic_order": "ferromagnetic", "kind_of_order_is_decided_in_this_method": false}, "notes_on_the_results": {"notes": ["The basins leave out 3% of the cell, where the density is under 0.001 electrons per bohr³.", "The remaining notes are on the crystal's structure and ground state.", "The magnetic order is undecided, since the lowest states are too close to rank with confidence. The spins lie 7.0 Å or more apart and hardly couple, so they would be paramagnetic at all but the lowest temperatures."]}, "run_times": {"this_property": ["Our DFT code, r²SCAN+U+rVV10 single point with Bader charges (53 atoms, 90 k-points, spin-polarised): 3.0 min on 16 vCPUs (AMD EPYC)."]}}